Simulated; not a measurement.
{"formula": "LiTaO2", "space_group": "P6_3/mmc", "property": "surface energy and band edges", "of": {"face": "(0 0 0 1)", "termination": "half a plane of Li, with O at 1.29 Å beneath it as cut"}, "method": {"name": "r²SCAN on a slab, with HSE06 for the band edges that are marked so", "program": "dft", "known_error": "In our tests on ten faces, ionisation energies were on average 0.4 eV off in HSE06 and 0.8 in r²SCAN, and up to 1.1 and 1.7 too low (MgO), and seven faces' affinities 0.3 and 0.4 eV off on average, and up to 0.9 and 1.2; the surface energy is untested."}, "notes": ["Those differ slightly, which adds to the error of any difference between the runs, and can by itself fail a check.", "The band edges are the crystal's own, and leave out the face's states in the gap.", "The cut leaves half of one plane on each side, and a face that ends in a whole plane can have very different values.", "The cut breaks 41.5 Li–O (2.11 Å) bonds per nm², for the two new faces together.", "The slab is bare and stoichiometric. A learned potential (PET-OMat) chose its cut and starting positions, from which r²SCAN relaxed it, with its middle held. A reconstruction may have been missed.", "The remaining notes are on the crystal's structure and ground state.", "The gap in r²SCAN is typically 20 to 30% too narrow, by our tests.", "With spin–orbit coupling a gap in r²SCAN is usually too narrow, so it needn't be nearer the real one than the gap without."], "caution": "Some of these results are doubtful; see the notes after them.", "values": {"surface_energy_J_per_m2": 1.14, "ionisation_energy_eV": 1.27, "electron_affinity_eV": -0.87, "ionisation_energy_hse06_eV": 1.34, "electron_affinity_hse06_eV": -1.37, "gap_at_face_eV": 0.36, "empty_surface_states_below_conduction_bottom_eV": 1.77, "tensile_surface_stress_averaged_over_directions_N_per_m": -1.1, "outer_atoms_move_out_from_slab_middle_A": {"Li": -0.39}}, "structure": {"cell": {"a": 2.891, "c": 10.48}, "sites": [["Li", "2a", 0, 0, 0], ["Ta", "2c", "1/3", "2/3", 0.25], ["O", "4f", "1/3", "2/3", 0.6227]], "relaxed_in": "r²SCAN", "starting_structure": "a calculated one from the Alexandria database", "slab": {"atoms": 32, "thickness_A": 21.0, "surface_cell": {"a": 2.89, "b": 5.01, "gamma": 90.0}}}, "ground_state": {"method": "r²SCAN", "program": "dft", "energy_above_hull_meV_per_atom": 0, "magnetic_order": "none"}, "notes_on_the_results": {"notes": ["The ionisation energy lies outside the usual range, so it may be wrong.", "The lowest of the face's empty states lies only 0.91 eV under the vacuum level, and so may reach well outside the face.", "The values leave out spin–orbit coupling, which takes the crystal's gap from 2.13 to 1.91 eV, and can move both band edges."]}, "run_times": {"this_property": ["The learned potential PET-OMat, first guess at the structure, which DFT may not use (8 atoms): 9 s on 4 vCPUs (Intel Xeon).", "The learned potential PET-OMat, screening and relaxations of candidate slabs, 3 runs (at most 128 atoms): from 64 s (1 face) to 4.2 min (14 faces) on 16 vCPUs (AMD EPYC), summing to 6.5 min.", "r²SCAN relaxation in a fixed cell, 8 runs (cell with vacuum): from 6 s (16 atoms, 24 k-points, 6 steps) to 98 s (56 atoms, 52 k-points, 5 steps) on 16 vCPUs (AMD EPYC), summing to 4.6 min.", "r²SCAN single point, 6 runs: from 12 s (16 atoms, 24 k-points, cell with vacuum) to 67 s (8 atoms, 2,755 k-points) on 4 vCPUs, summing to 3.1 min.", "r²SCAN single point, 5 runs (cell with vacuum): from 12 s (40 atoms, 14 k-points) to 48 s (64 atoms, 95 k-points) on 16 vCPUs, summing to 2.8 min.", "r²SCAN single point (32 atoms, 60 k-points, cell with vacuum): 16 s on 16 vCPUs (AMD EPYC).", "r²SCAN single point with band energies (32 atoms, 60 k-points, bands at 43 k-points, cell with vacuum): 32 s on 16 vCPUs (AMD EPYC).", "HSE06 single point with band energies (8 atoms, 192 k-points, bands at 3 k-points): 9 s on 16 vCPUs (AMD EPYC).", "r²SCAN single point with band energies, 2 runs (8 atoms, bands at 1 k-point): 7 s (192 k-points) and 7 s (98 k-points) on 4 vCPUs (AMD EPYC).", "r²SCAN single point with band energies (56 atoms, 114 k-points, bands at 27 k-points, cell with vacuum): 60 s on 16 vCPUs (AMD EPYC).", "HSE06 single point, 3 runs (cell with vacuum): from 54 s (16 atoms, 24 k-points) to 8.1 min (40 atoms, 14 k-points) on 16 vCPUs (AMD EPYC), summing to 16 min.", "Together these used 8.6 vCPU-hours.", "These runs were for 3 cuts of its faces together."]}}